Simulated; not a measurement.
{"formula": "MgTa2S4", "space_group": "Imm2", "property": "Pockels effect", "method": {"name": "r²SCAN perturbation theory for χ⁽²⁾, the Raman tensors, the Born charges and the vibrations at Γ, in a clamped cell at 0 K and at low optical frequency", "program": "The DFT code, with our own scripts for combining those by Veithen, Gonze and Ghosez's formula", "known_error": "The error of these figures isn't known, since our tests against measurement counted no such run."}, "notes": ["The values leave out spin–orbit coupling.", "The remaining notes are on the crystal's structure and ground state.", "The crystal lies 50 meV per atom above another structure of this formula, one from our own calculations in space group Pnnm."], "caution": "Some of these results are doubtful; see the notes after them.", "values": {"largest_r_pm_per_V": null, "largest_n3r_pm_per_V": null, "largest_n3r_over_the_permittivity_along_the_field_pm_per_V": null}, "structure": {"cell": {"a": 3.345, "b": 13.377, "c": 5.734}, "sites": [["Mg", "2a", 0, 0, 0], ["Ta", "4d", 0, 0.2522, 0.0098], ["S", "4d", 0, 0.1326, 0.677], ["S", "4d", 0, 0.3687, 0.674]], "relaxed_in": "r²SCAN", "starting_structure": "a calculated one, made by putting other elements into a structure from the Materials Project or the Crystallography Open Database and relaxing it with the learned potential PET-OMat"}, "ground_state": {"method": "r²SCAN", "program": "dft", "energy_above_hull_meV_per_atom": 50, "magnetic_order": "none"}, "notes_on_the_results": {"notes": ["This run failed a check, so its figures are only in these notes, as calculated, and aren't given as values. In r²SCAN the gap is only 0.29 eV, under our limit of 0.3 eV, below which a response of third order may be far off. In r²SCAN the least direct gap is only 0.67 eV, under our limit of 0.7 eV, below which a response of third order depends strongly on the gap, and may not be converged.", "The electrons' response keeps r²SCAN's own gap, which is about 0.4 eV on its k-mesh, though a mesh can miss the band edges. The cell is clamped, as above its acoustic resonances, so the part that a piezoelectric strain adds is left out.", "r in pm/V, with its electrons' and its ions' parts in brackets, and x, y and z along a, b and c: r₃₃ = −2.94 (−3.00, +0.05), r₅₁ = +2.86 (+2.95, −0.10), r₁₃ = +2.77 (+2.95, −0.18), r₂₃ = +0.08 (+0.19, −0.10), r₄₂ = +0.07 (+0.09, −0.02), and symmetry gives the rest.", "The largest coefficient for any polarisation of the light and direction of the field is 2.94 pm/V, for light polarised along c and a field along c. The clamped permittivity along that field is 15.0.", "Of that coefficient, taken as positive, the electrons give +3.00 pm/V and the ions −0.05. The ions' largest parts come from the vibrations at 343 cm⁻¹ (−0.18 pm/V, with its kinetic energy 83% on S and 11% on Ta) and 188 cm⁻¹ (+0.13 pm/V, with 86% on Mg and 11% on Ta).", "The electrons' refractive index n at low frequency is 3.662 for light polarised along a, 2.594 along b and 3.660 along c. A field E changes the refractive index n by −n³rE/2.", "The product n³r reaches 144 pm/V, for about the same light and field as r.", "The ratio of n³r to the clamped permittivity along the field reaches 9.64 pm/V, for about the same light and field as r.", "The remaining notes are on the crystal's structure and ground state.", "In r²SCAN, a gap as narrow as this crystal's is often half the real one, or less."]}, "run_times": {"this_property": ["r²SCAN DFPT Raman tensors and χ⁽²⁾ with their ground state (7 atoms, 80 k-points, 2,500-point k-mesh for the density and further k-points of its own for the field's response): 10 min on 16 vCPUs (Intel Xeon).", "r²SCAN DFPT Γ-point phonons, permittivity and Born charges with their ground state (7 atoms, 432 k-points, further k-points of its own for the field's response): 45 s on 16 vCPUs (AMD EPYC).", "Together these used 2.9 vCPU-hours."]}}